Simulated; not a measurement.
{"material": "amorphous SiO₂/largely crystalline HfO₂ with an oxide layer of Tb", "family": "dipole layers between amorphous silica and largely crystalline hafnia", "design": {"dopant": "Tb", "codopant": null, "share": 50}, "added_cations_1e14_per_cm2": {"Tb": 7.26}, "method": "Learned potentials made this structure. NEP89 quenched the two films, and PET-MAD relaxed them, and then, with every mass set to 25 u, melted the middle of the stack at 5000 K, held it at 3200 K for 4.5 ps, cooled it to 1400 K in 9 ps and then to 100 K, and relaxed it. r²SCAN in our DFT code at 500 eV (PAW, Γ point, dipole correction) then relaxed it for up to 12 steps, towards 0.12 eV/Å. Atoms tagged 0 stayed where the potentials put them, and those tagged 2 moved as one body. The undoped stacks' and crystalline oxides' values were calculated beforehand in our DFT code, with the same PAW files. A threshold shift is the vacuum step of a blank, which is the same stack with a layer of HfO₂, less this stack's. The learned potential is poor for open 4f shells, so it melted Y in place of Tb, and only the DFT relaxation tells the two apart. There Tb is trivalent, with its 4f electrons held in the core, so their levels are left out of the gap.", "check_against_measurements": "This method missed its check: for six elements, differences between mean shifts were 0.32 V off, where 0.25 was allowed and predicting no change gives 0.44. That supports a large change's direction, and not its size. The other quantities are unchecked. No measured shift was compared for Tb.", "limits": "There is no silicon channel, gate metal or fixed charge, and the layer was put at the interface by hand. The potentials have no explicit long-range electrostatics. PET-MAD's energies favour large dipoles more than r²SCAN's do, so it probably exaggerates differences between layers. The slab's free faces can set its gap. The melt's height is fixed by an assumed volume for each oxide, which the added thickness mostly repeats.", "note": "This is one small glass. Its step scatters from glass to glass by 0.6 to 1.2 V, depending on the layer, so only the mean of many is a prediction. A state's shares are as our DFT code divides it among the atoms, and another division would give other shares.", "caution": "Some of these results are doubtful; see the notes after them.", "zero_of_the_shifts": "The blank only adds HfO₂ to HfO₂, which should shift nothing, yet its vacuum step lies 0.26 ± 0.05 V from that of the stack with no layer, for an unknown cause. So the zero of these shifts is unsure by about that much, and those from the blank were mostly more negative than the measured ones.", "threshold_shift_of_all_cells_V": {"mean": -0.387, "standard_error": 0.08, "cells": 128, "mean_from_the_stack_with_no_layer": -0.123}, "r2SCAN": {"vacuum_step_hafnia_less_silica_eV": -0.655, "slab_gap_eV": 4.404, "highest_filled_state_shares": {"O": 0.95, "Si": 0.0, "Hf": 0.05, "Tb": 0.0}, "lowest_empty_state_shares": {"O": 0.6, "Si": 0.06, "Hf": 0.2, "Tb": 0.14}, "threshold_shift_V": -0.904, "largest_force_left_eV_per_angstrom": 0.097, "dopants": {"Tb": {"effective_coordination_number": 5.05, "oxygen_bond_angstrom": 2.264, "share_of_its_oxygens_on_Si": 0.55, "share_of_its_oxygens_on_Hf": 0.48}}, "Si_O_Si_bridges": 40, "oxygens_on_one_Si": 16, "O_O_bonds": 0}, "structure_from_the_learned_potentials": {"cell_angstrom": [10.5, 10.5, 29.0], "elements": "O O Si O O O O Si Si O O Si O O O Si O O Si Si Si O O Si O O O Si O O Si Si O O O O O Si Si O O O Si Si O O Si O O Si O O O O O O O O O Si O Si Si O O O O Si Si O O Si O Hf O Hf O Hf Hf O O Hf Hf O O O O Hf O O O O O O O Hf O Hf O Hf O Hf O O Hf O O Hf O O O Hf O Hf O O O O O Hf O O O Hf O O O O Hf Hf O Hf Hf Hf O O O Hf O O O O O Hf O Tb O O Tb O O O O Tb Tb Tb O O Tb O Tb Tb O O", "tags": "01110100010100111001001000001100110001001010111011101010000110101111011111221112112122221122211211111212211122222222111112111212122112122221122211111111111111111111", "positions_angstrom": [[2.293, 9.936, 7.064], [8.02, 0.643, 9.659], [6.098, 9.083, 13.459], [4.023, 6.524, 12.642], [10.026, 10.475, 7.269], [9.263, 5.465, 11.557], [7.614, 9.796, 5.96], [3.198, 8.731, 6.469], [0.568, 2.601, 8.537], [8.257, 4.929, 17.996], [9.346, 1.275, 5.172], [4.419, 10.498, 11.579], [1.461, 1.271, 8.544], [9.196, 4.045, 5.303], [7.214, 2.843, 10.812], [6.352, 6.464, 9.663], [9.668, 8.139, 11.621], [6.15, 9.936, 8.116], [1.002, 10.329, 7.963], [5.85, 3.708, 11.18], [3.392, 6.002, 7.345], [3.493, 7.612, 7.622], [6.506, 4.864, 15.984], [0.441, 7.893, 5.669], [5.853, 1.203, 6.154], [0.282, 7.858, 7.311], [1.754, 5.787, 7.412], [6.083, 5.442, 6.611], [7.812, 7.108, 9.977], [5.65, 0.371, 10.629], [0.398, 6.431, 8.121], [9.341, 2.633, 6.093], [6.216, 5.148, 10.577], [4.356, 3.34, 10.485], [2.081, 8.043, 5.397], [0.166, 2.857, 6.995], [4.703, 9.292, 5.988], [3.191, 4.198, 9.691], [6.062, 10.117, 6.499], [10.09, 9.16, 5.088], [8.018, 7.518, 18.957], [6.029, 2.026, 8.615], [3.68, 6.858, 11.098], [9.2, 10.286, 5.864], [0.996, 9.451, 9.378], [1.689, 3.578, 9.345], [1.832, 9.448, 10.774], [9.614, 5.577, 7.525], [1.131, 10.144, 12.062], [10.3, 2.791, 15.368], [9.73, 2.709, 9.503], [6.267, 6.156, 8.054], [4.688, 9.173, 12.535], [4.55, 5.86, 6.144], [3.677, 4.172, 14.819], [10.116, 6.56, 5.157], [7.469, 5.895, 5.838], [5.995, 3.833, 6.615], [8.076, 2.392, 7.072], [6.43, 0.567, 9.26], [4.052, 1.141, 12.668], [9.087, 5.544, 5.949], [8.548, 1.981, 10.426], [3.85, 4.76, 8.315], [3.218, 10.262, 10.531], [2.886, 5.547, 10.541], [4.975, 7.278, 10.168], [9.288, 6.852, 10.746], [6.465, 2.39, 7.097], [9.346, 1.681, 11.8], [0.071, 6.632, 9.66], [2.131, 4.145, 14.314], [4.208, 9.575, 18.038], [7.786, 0.778, 19.673], [4.647, 0.566, 21.903], [8.139, 1.828, 23.482], [6.445, 4.746, 20.243], [1.435, 5.737, 19.642], [1.232, 0.438, 19.678], [6.385, 2.979, 23.911], [6.365, 7.61, 14.088], [4.615, 5.338, 19.541], [9.885, 4.413, 22.379], [9.792, 9.935, 20.236], [4.647, 5.816, 21.897], [9.892, 0.537, 23.856], [1.136, 0.571, 21.898], [4.641, 7.075, 23.479], [3.357, 1.586, 15.487], [4.742, 3.885, 18.09], [9.895, 8.228, 23.909], [8.143, 8.544, 22.096], [4.644, 8.542, 22.09], [3.161, 6.638, 18.778], [6.316, 8.562, 16.718], [4.64, 1.828, 23.482], [7.974, 2.703, 19.058], [4.438, 7.78, 17.355], [6.348, 9.97, 20.274], [6.644, 3.357, 17.538], [0.31, 7.301, 19.353], [1.137, 1.828, 23.48], [10.467, 1.955, 19.635], [1.136, 3.295, 22.089], [1.138, 7.079, 23.476], [2.813, 9.823, 20.333], [1.287, 9.26, 14.712], [9.855, 3.437, 18.575], [6.396, 0.537, 23.853], [4.639, 3.29, 22.087], [2.889, 5.786, 23.841], [9.892, 9.665, 22.382], [8.135, 5.821, 21.898], [2.888, 4.409, 22.376], [8.137, 3.294, 22.091], [1.131, 5.819, 21.895], [3.8, 7.197, 15.542], [9.523, 2.698, 16.759], [5.949, 1.451, 18.706], [7.057, 10.374, 16.242], [9.519, 8.123, 16.663], [2.889, 8.226, 23.907], [0.637, 10.034, 17.877], [4.514, 0.26, 19.548], [9.882, 4.809, 20.201], [6.39, 5.786, 23.855], [2.942, 4.511, 20.309], [6.389, 8.227, 23.912], [10.418, 9.844, 15.975], [6.395, 9.661, 22.384], [8.147, 0.57, 21.9], [9.634, 8.66, 18.661], [8.105, 5.788, 19.829], [6.388, 4.412, 22.381], [8.634, 10.125, 15.033], [9.887, 2.98, 23.909], [2.889, 0.536, 23.849], [8.141, 7.076, 23.483], [2.888, 2.977, 23.907], [5.834, 10.303, 14.587], [5.71, 6.49, 18.238], [1.142, 8.545, 22.085], [9.886, 5.787, 23.851], [2.892, 9.661, 22.382], [9.526, 3.55, 14.218], [2.105, 0.858, 13.801], [1.27, 3.575, 15.648], [0.275, 1.242, 15.034], [5.33, 5.661, 14.219], [8.298, 10.369, 17.961], [5.705, 3.757, 12.804], [1.759, 3.033, 13.165], [1.489, 5.549, 13.847], [2.895, 2.913, 17.221], [2.411, 7.485, 13.87], [5.131, 2.097, 14.349], [2.828, 1.496, 18.895], [1.179, 4.337, 18.234], [7.551, 6.738, 16.743], [2.431, 7.959, 11.266], [9.285, 9.984, 12.582], [10.283, 3.806, 12.28], [6.554, 1.922, 16.132], [7.26, 9.626, 12.519]]}, "structure_after_r2SCAN": {"cell_angstrom": [10.5, 10.5, 29.0], "elements": "O O Si O O O O Si Si O O Si O O O Si O O Si Si Si O O Si O O O Si O O Si Si O O O O O Si Si O O O Si Si O O Si O O Si O O O O O O O O O Si O Si Si O O O O Si Si O O Si O Hf O Hf O Hf Hf O O Hf Hf O O O O Hf O O O O O O O Hf O Hf O Hf O Hf O O Hf O O Hf O O O Hf O Hf O O O O O Hf O O O Hf O O O O Hf Hf O Hf Hf Hf O O O Hf O O O O O Hf O Tb O O Tb O O O O Tb Tb Tb O O Tb O Tb Tb O O", "tags": "01110100010100111001001000001100110001001010111011101010000110101111011111221112112122221122211211111212211122222222111112111212122112122221122211111111111111111111", "positions_angstrom": [[2.293, 9.936, 7.064], [8.059, 0.644, 9.556], [6.167, 8.998, 13.31], [4.024, 6.497, 12.56], [10.026, 10.475, 7.269], [9.219, 5.421, 11.494], [7.614, 9.796, 5.96], [3.198, 8.731, 6.469], [0.568, 2.601, 8.537], [8.328, 4.983, 17.726], [9.346, 1.275, 5.172], [4.458, 10.406, 11.479], [1.461, 1.271, 8.544], [9.196, 4.045, 5.303], [7.23, 2.804, 10.779], [6.382, 6.459, 9.651], [9.756, 8.06, 11.646], [6.15, 9.936, 8.116], [1.002, 10.329, 7.963], [5.868, 3.678, 11.11], [3.392, 6.002, 7.345], [3.493, 7.612, 7.622], [6.564, 4.809, 15.782], [0.441, 7.893, 5.669], [5.853, 1.203, 6.154], [0.282, 7.858, 7.311], [1.754, 5.787, 7.412], [6.083, 5.442, 6.611], [7.834, 7.118, 9.965], [5.723, 0.355, 10.616], [0.398, 6.431, 8.121], [9.341, 2.633, 6.093], [6.246, 5.118, 10.522], [4.371, 3.306, 10.432], [2.081, 8.043, 5.397], [0.166, 2.857, 6.995], [4.703, 9.292, 5.988], [3.2, 4.171, 9.676], [6.062, 10.117, 6.499], [10.09, 9.16, 5.088], [8.032, 7.566, 18.712], [6.029, 2.026, 8.615], [3.694, 6.834, 11.03], [9.2, 10.286, 5.864], [0.993, 9.413, 9.329], [1.682, 3.568, 9.361], [1.882, 9.411, 10.684], [9.614, 5.577, 7.525], [1.19, 10.14, 11.933], [10.243, 2.743, 15.093], [9.739, 2.749, 9.505], [6.267, 6.156, 8.054], [4.746, 9.076, 12.404], [4.55, 5.86, 6.144], [3.625, 4.181, 14.727], [10.116, 6.56, 5.157], [7.469, 5.895, 5.838], [5.995, 3.833, 6.615], [8.076, 2.392, 7.072], [6.459, 0.568, 9.235], [4.056, 1.044, 12.545], [9.087, 5.544, 5.949], [8.558, 1.948, 10.385], [3.85, 4.76, 8.315], [3.299, 10.154, 10.383], [2.884, 5.518, 10.509], [4.989, 7.254, 10.117], [9.298, 6.826, 10.743], [6.465, 2.39, 7.097], [9.38, 1.594, 11.713], [0.089, 6.601, 9.661], [2.121, 4.08, 14.123], [4.281, 9.672, 17.76], [7.889, 0.818, 19.423], [4.723, 0.644, 21.61], [8.215, 1.906, 23.189], [6.52, 4.805, 19.947], [1.504, 5.817, 19.366], [1.344, 0.474, 19.389], [6.461, 3.057, 23.618], [6.425, 7.551, 14.019], [4.69, 5.388, 19.254], [9.961, 4.492, 22.087], [9.833, 10.06, 19.953], [4.722, 5.894, 21.605], [9.968, 0.615, 23.563], [1.212, 0.649, 21.606], [4.717, 7.153, 23.186], [3.39, 1.568, 15.347], [4.824, 3.916, 17.849], [9.971, 8.307, 23.616], [8.218, 8.622, 21.803], [4.72, 8.621, 21.798], [3.21, 6.732, 18.538], [6.338, 8.613, 16.53], [4.716, 1.906, 23.189], [8.121, 2.74, 18.844], [4.446, 7.845, 17.132], [6.44, 10.015, 19.987], [6.745, 3.358, 17.325], [0.314, 7.366, 19.216], [1.213, 1.907, 23.188], [10.722, 2.064, 19.177], [1.212, 3.373, 21.796], [1.214, 7.157, 23.183], [2.916, 9.862, 20.048], [1.273, 9.227, 14.534], [9.943, 3.534, 18.233], [6.472, 0.616, 23.561], [4.715, 3.368, 21.794], [2.964, 5.864, 23.548], [9.968, 9.744, 22.09], [8.211, 5.899, 21.606], [2.964, 4.487, 22.084], [8.212, 3.372, 21.798], [1.206, 5.897, 21.603], [3.78, 7.205, 15.364], [9.41, 2.759, 16.457], [6.067, 1.521, 18.473], [7.088, 10.389, 16.056], [9.587, 8.089, 16.476], [2.965, 8.304, 23.614], [0.728, 10.009, 17.653], [4.601, 0.338, 19.281], [9.967, 4.835, 19.911], [6.466, 5.864, 23.562], [2.996, 4.572, 20.007], [6.465, 8.306, 23.62], [10.435, 9.817, 15.812], [6.471, 9.739, 22.092], [8.223, 0.649, 21.608], [9.653, 8.684, 18.457], [8.192, 5.831, 19.548], [6.464, 4.491, 22.089], [8.641, 10.045, 14.846], [9.963, 3.058, 23.616], [2.965, 0.615, 23.557], [8.217, 7.154, 23.19], [2.964, 3.056, 23.614], [5.915, 10.279, 14.366], [5.736, 6.521, 17.928], [1.217, 8.624, 21.792], [9.962, 5.865, 23.558], [2.968, 9.74, 22.089], [9.543, 3.454, 13.874], [2.126, 0.815, 13.681], [1.222, 3.482, 15.409], [0.211, 1.184, 14.821], [5.333, 5.597, 14.105], [8.404, 10.399, 17.69], [5.692, 3.728, 12.719], [1.858, 2.964, 12.959], [1.438, 5.447, 13.603], [2.942, 3.01, 17.012], [2.336, 7.41, 13.725], [5.164, 2.043, 14.204], [2.955, 1.549, 18.658], [1.229, 4.502, 17.884], [7.569, 6.788, 16.448], [2.437, 7.917, 11.181], [9.344, 9.952, 12.565], [10.417, 3.778, 11.986], [6.593, 1.905, 15.93], [7.335, 9.444, 12.331]]}, "notes_on_the_results": {"known_limit": "Where our DFT code holds a lanthanide's 4f shell in the core, it uses pslibrary's PAW files with an added f projector. That projector was set by agreement with VASP, so a repeat in VASP isn't wholly independent. "}, "run_times": ["melt and quench of 2 cells with the learned potential PET-MAD, 64 runs (164 atoms): 2,140 to 5,360 s each on 4 vCPUs (AMD EPYC, Intel Xeon).", "r²SCAN relaxation in our DFT code, 128 runs (164 atoms): 125 to 1,209 s each on 16 vCPUs (AMD EPYC, Intel Xeon).", "HSE06 single point in our DFT code, 4 runs (164 atoms): 485 to 1,834 s each on 16 vCPUs (AMD EPYC, Intel Xeon)."]}